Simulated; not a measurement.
{"formula": "Cd2VO3(PO4)", "space_group": "Cm", "property": "spin–orbit splittings at the band edges", "method": {"name": "r²SCAN with spin–orbit coupling", "program": "dft", "known_error": "In our tests on 11 semiconductors with no atom heavier than tellurium, r²SCAN's split-off energies were typically 5% under the measured ones (in Carrier and Wei, arXiv:cond-mat/0403409), while its gaps are usually too narrow, and its spin splittings have had only one test against measurement (Sakano et al., arXiv:1205.3005)."}, "notes": ["The bands, and so the gap, were made self-consistent with spin–orbit coupling, with no atom moved.", "Coordinates of k are in the reciprocal axes of the conventional cell.", "The remaining notes are on the crystal's structure and ground state.", "In our tests on thirteen oxides of pentavalent V, the gap in r²SCAN was from 13% narrower than the measured one to 30% wider, and more often wider."], "values": {"r²SCAN_gap_without_the_coupling_eV": 3.24, "r²SCAN_gap_with_the_coupling_eV": 3.24, "valence_top_at": "zone-boundary point k = (0, 0, 0.5)", "conduction_bottom_at": "near k = (0.33, 0, −0.15)", "valence_spin_splitting_meV": 0, "valence_spin_splitting_coefficient_α_eV_Å": "under 0.05", "conduction_spin_splitting_meV": 1}, "structure": {"cell": {"a": 6.972, "b": 8.948, "c": 4.786, "beta": 102.44}, "sites": [["Cd", "4b", 0, 0.1944, 0], ["V", "2a", 0.2915, 0, 0.5864], ["P", "2a", 0.7305, 0, 0.4067], ["O", "2a", 0.133, 0, 0.2675], ["O", "2a", 0.5301, 0, 0.5077], ["O", "2a", 0.8914, 0, 0.6802], ["O", "4b", 0.2354, 0.3579, 0.2287], ["O", "4b", 0.2667, 0.1553, 0.7759]], "relaxed_in": "r²SCAN", "starting_structure": "a calculated one from the Open Quantum Materials Database"}, "ground_state": {"method": "r²SCAN", "program": "dft", "energy_above_hull_meV_per_atom": 0, "magnetic_order": "none"}, "notes_on_the_results": {"notes": ["Without the coupling, neither edge is a threefold level that lies clear of the other bands, so no split-off energy is given.", "Spins at the valence edge: the band's two branches lie within 1 meV of each other. Near the zone-boundary point k = (0, 0, 0.5) they have no splitting that is linear in k, or one with a coefficient under 0.05 eV Å. The fit gives about 0.021, which is too small to be resolved here.", "Spins at the conduction edge: the band's two branches lie within 1 meV of each other. The edge is a valley away from the k-points at which time reversal makes them meet, so it has no linear coefficient."]}, "run_times": {"this_property": ["r²SCAN+SOC single point with band energies (11 atoms, 75 k-points, with a search for the band edges over many further k-points): 19 s on 16 vCPUs (AMD EPYC)."]}}